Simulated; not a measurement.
{"formula": "Zr2Ni", "space_group": "C2/m", "property": "orbital make-up of the electronic states", "method": {"name": "r²SCAN, with Löwdin's projections of the states", "program": "our DFT code", "known_error": "In our tests on 61 crystals, our DFT code and VASP agreed within 0.05 eV on a centre and 1 point on a share nine times in ten, but another choice of orbitals often changes a share by 10 to 60% of itself, and typically moves a centre by 0.1 eV, or by 0.3 for an early metal's d and 0.7 for a metal's p."}, "notes": ["Our DFT code projects the states on free atoms' orbitals, made orthogonal by Löwdin's method, and our own script averages over energy, so counts and shares are approximate.", "A shell's centre is the mean energy of the middle 80% of its filled states, over all its element's atoms, and its marks are the means around their 10% and 90% points. Its count includes its share of the bonds, so a formally empty shell has one too.", "Energies are from the Fermi level, and states are counted down to −12 eV, or −17 for Zr 4d. A shell may have gaps between its marks, so its centre is a mean and needn't be a level. Weight in a distant band can pull a mark far out, and the centre too.", "Densities of states are of both spins, and are converged to about 5%, except beside narrow peaks and in dips. Those at the Fermi level are averaged over about 0.1 eV, so beside a steep edge they take in its tail.", "The rest of the states lies in shells that aren't named, such as most elements' outer s, or in no orbital, as between the atoms. Most metals' empty p shells aren't projected on, so their neighbours' counts and shares take in part of that weight."], "caution": "The crystal's structure or ground state is in some doubt; see the notes after the results.", "values": {"filled_shells": {"Zr 4d": {"electrons_per_atom": 3.1, "centre_eV": -1.75, "lower_mark_eV": -3.6, "upper_mark_eV": -0.3}, "Ni 3d": {"electrons_per_atom": 8.8, "centre_eV": -2.45, "lower_mark_eV": -3.4, "upper_mark_eV": -1.3}}, "states_at_the_fermi_level_per_eV_per_atom": 0.95, "mean_states_per_eV_per_atom_in_ranges_from_the_fermi_level": {"−1.5 to 0 eV": 1.03, "−0.3 to 0 eV": 0.87, "0 to 0.3 eV": 0.96, "0 to 1.5 eV": 1.04}, "shares_at_the_fermi_level_percent": {"Zr 4d": 67, "Ni 3d": 14, "the rest": 19}, "states_at_the_fermi_level_per_eV_per_atom_of_its_element": {"Zr 4d": 0.96, "Ni 3d": 0.39}}, "structure": {"cell": {"a": 10.496, "b": 3.256, "c": 7.935, "beta": 123.75}, "sites": [["Zr", "4i", 0.0759, 0, 0.3565], ["Zr", "4i", 0.3379, 0, 0.9313], ["Ni", "4i", 0.3643, 0, 0.345]], "relaxed_in": "r²SCAN", "starting_structure": "a calculated one from the Alexandria database"}, "ground_state": {"method": "r²SCAN", "program": "our DFT code", "energy_above_hull_meV_per_atom": 16, "magnetic_order": "none"}, "notes_on_the_results": {"notes": ["Within 1.5 eV of the Fermi level the density of states, per eV and atom and averaged over about 0.1 eV, is highest (1.43) at +1.30 eV. Within 1.5 eV of the Fermi level it is lowest (0.79) at +0.45 eV.", "The remaining notes are on the crystal's structure and ground state.", "Another structure of this formula, a measured one (COD 1539772) in space group I4/mcm, lies 16 meV per atom below the crystal."]}, "run_times": {"this_property": ["Our DFT code, r²SCAN single point with density of states (6 atoms, 12×12×12 k-mesh, 22×22×22 k-mesh for the density of states): 1.8 min on 16 vCPUs (Intel Xeon)."]}}